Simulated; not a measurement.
{"material": "amorphous Fe₇₄P₁₆Ti₁₀", "nominal_atomic_percent": {"Fe": 74.0, "P": 16.0, "Ti": 10.0}, "how_its_cells_were_made": "The learned potential PET-OMat-S 1.0 cooled 4 melts of about 100 atoms (starting temperature 1600 to 1800 K) at 18 to 20 K/ps, with its pressure corrected to DFT's, to 45% of their starting temperature, and then to 300 K in a few ps. VASP, in r²SCAN at one k-point, with collinear spin from a ferromagnetic start, then relaxed each glass's atoms and volume at 0 K. So fast a quench leaves more disorder than a real glass has, and the composition may really crystallise or unmix.", "cell": "Number 4 of 4. One cell's values scatter about the glass's.", "atoms_in_the_cell": {"Fe": 74, "P": 16, "Ti": 10}, "structure": {"method": "A learned potential's quench, relaxed in r²SCAN by VASP.", "cubic_cell_side_angstrom": 10.738, "positions_angstrom": {"Fe": [[10.6, 2.98, 2.75], [1.27, 5.24, 2.13], [6.43, 2.2, 1.89], [3.19, 10.13, 7.34], [9.71, 0.08, 2.75], [2.43, 0.03, 0.49], [2.91, 9.74, 2.82], [5.17, 7.88, 7.37], [7.19, 1.0, 8.09], [4.51, 8.42, 9.57], [6.9, 9.62, 6.45], [6.28, 6.14, 3.43], [6.72, 7.03, 9.73], [2.66, 3.46, 3.18], [3.66, 5.57, 6.85], [4.26, 1.53, 8.65], [5.3, 0.01, 2.56], [5.19, 3.33, 0.02], [6.23, 3.13, 8.66], [8.03, 1.55, 3.7], [7.83, 2.29, 10.44], [0.87, 7.53, 5.46], [8.92, 8.46, 10.25], [2.12, 5.59, 4.56], [4.45, 4.7, 4.59], [6.94, 9.28, 9.16], [2.91, 6.53, 9.3], [4.86, 2.1, 4.12], [4.79, 9.96, 4.86], [8.06, 7.52, 7.76], [0.2, 3.05, 9.74], [10.73, 1.4, 4.64], [8.86, 3.69, 8.84], [8.06, 7.36, 5.14], [10.51, 1.14, 0.49], [2.52, 7.5, 0.94], [2.2, 9.17, 9.3], [3.85, 1.83, 1.94], [4.99, 5.34, 8.99], [1.0, 5.53, 10.45], [9.79, 8.18, 3.75], [9.27, 5.51, 6.82], [6.6, 3.57, 4.48], [1.54, 1.1, 9.16], [4.83, 8.15, 2.92], [7.12, 4.68, 0.04], [9.02, 10.24, 5.14], [3.21, 4.69, 0.58], [9.14, 6.12, 9.75], [10.15, 5.62, 3.61], [2.64, 7.81, 7.21], [6.88, 1.2, 5.64], [1.27, 5.45, 6.71], [0.52, 9.37, 1.51], [1.55, 7.57, 3.16], [3.58, 6.01, 2.69], [9.27, 3.32, 4.82], [2.81, 3.37, 5.78], [8.98, 9.85, 7.8], [10.36, 6.96, 1.49], [6.51, 8.75, 0.94], [7.75, 0.09, 1.28], [1.38, 0.96, 2.47], [7.79, 3.4, 6.68], [5.14, 4.15, 2.32], [5.08, 3.42, 6.6], [0.74, 9.86, 4.12], [4.74, 1.09, 6.41], [1.53, 2.95, 0.93], [9.73, 1.35, 8.61], [3.81, 7.2, 4.95], [7.84, 6.6, 1.47], [7.93, 4.17, 2.54], [0.0, 10.02, 9.62]], "P": [[4.24, 9.22, 0.94], [2.47, 1.6, 7.14], [0.59, 7.86, 10.4], [0.78, 3.8, 4.69], [8.8, 2.12, 1.72], [7.33, 5.25, 8.41], [5.28, 10.26, 8.1], [2.56, 9.16, 5.3], [3.29, 2.12, 10.51], [8.48, 0.08, 9.89], [9.68, 8.38, 6.19], [8.77, 8.76, 1.82], [5.93, 7.94, 5.07], [0.11, 4.9, 8.49], [9.12, 1.35, 6.39], [8.13, 5.21, 4.7]], "Ti": [[2.71, 0.89, 4.68], [9.75, 4.37, 0.83], [2.81, 3.81, 8.71], [5.58, 0.48, 10.57], [6.21, 5.73, 6.28], [0.7, 10.36, 6.84], [7.22, 9.49, 3.59], [0.14, 7.49, 8.11], [0.29, 2.86, 7.0], [5.08, 6.51, 0.76]]}}, "density": {"method": "The volume that VASP's r²SCAN gave after the learned potential's quench.", "known_error": "Against 31 measured amorphous metals it was 3% high on average, and its root-mean-square error in a change was 9%.", "g_per_cm3": 6.85}}